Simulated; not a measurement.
{"formula": "CuCrTiS4", "space_group": "Cm", "property": "magnetocrystalline anisotropy and orbital moments", "method": {"name": "r²SCAN with spin–orbit coupling, in the projected form, by second variation", "program": "dft", "known_error": "On insulators with first-row d³ or high-spin d⁵ ions in our tests, it missed the measured anisotropy by up to 0.35 meV per magnetic atom. On eight of those in the DFT code, second variation missed by up to 0.13 meV, which was half of that crystal's measured value, and gave the wrong sign for one with a tiny anisotropy. r²SCAN has no unique form for spins that can tilt. On 60 random magnets with small cells, in the DFT code but with older PAW data and coarser k-meshes, the spin–orbit part in its multicollinear form, which we trust less, differed from the projected form's by a median of 21%, and had the other sign for 6. In the projected form, second variation came within 10% of self-consistent runs for 56 of the 58 of those that had both."}, "notes": ["In the calculated order, spins are parallel out to 3.46 Å, and opposed in all of the Cr–Cr pairs at 5.94 Å and in half at 6.69 Å. The real crystal's pattern can be another.", "The anisotropy is for 0 K, and includes the dipolar energy. We haven't tested the orbital moments against measurements.", "The remaining notes are on the crystal's structure and ground state.", "r²SCAN can choose the wrong magnetic order, or give one to a crystal that really has none."], "caution": "Some of these results are doubtful; see the notes after them.", "structure": {"cell": {"a": 12.937, "b": 3.458, "c": 5.938, "beta": 117.42}, "sites": [["Cu", "2a", 0, 0, 0], ["Cr", "2a", 0.2571, 0, 0.2693], ["Ti", "2a", 0.7455, 0, 0.7231], ["S", "2a", 0.1238, 0, 0.4528], ["S", "2a", 0.367, 0, 0.0349], ["S", "2a", 0.6376, 0, 0.9796], ["S", "2a", 0.8772, 0, 0.548]], "relaxed_in": "r²SCAN", "starting_structure": "a calculated one from the Alexandria database"}, "values": {"anisotropy_constant_MJ_per_m3": 0.033, "anisotropy_energy_meV_per_magnetic_atom": 0.024, "easy_axis": "b", "hard_axis": "[0.20 0 1]", "direction_is_clear_of_the_known_error": false, "orbital_moments_μB": {"spins along b": {"Cr": -0.017}, "spins along [1 0 0.06]": {"Cr": -0.018}}}, "ground_state": {"method": "r²SCAN", "program": "dft", "energy_above_hull_meV_per_atom": 80, "magnetic_order": "antiferromagnetic"}, "notes_on_the_results": {"notes": ["Spin–orbit coupling is added to the collinear state by second variation. In r²SCAN the spin moments within atomic spheres are Cr ±2.66 μB. Without spin–orbit coupling, and on a rough k-mesh, the gap is about 0.3 eV.", "The easiest direction comes out as b. Spins along [1 0 0.06] cost 0.0240 meV per magnetic atom more, and along [0.20 0 1], the hardest, 0.0594. The barrier between the first two is K = 0.0326 MJ/m³, to within about 0.0001 from the k-points and their smearing. K is less than semilocal functionals usually miss by in an insulator, so which direction is easier isn't settled.", "In meV per magnetic atom, the energy along [1 0 0.06] less that along b is made of −0.016 from spin–orbit coupling in second variation and +0.040 from the dipolar fields between the atoms (without a sample's shape). Half the change in each element's spin–orbit energy is Cu +0.009, Cr −0.022, Ti +0.001, S −0.003. That splits what two elements cause together equally between them, and would add up to the first part if second order were exact.", "Orbital moments are means over a site's atoms, projected on orthogonalised (Löwdin) atomic orbitals, in second variation, and positive where parallel to the atom's spin.", "The dipolar part is summed over the spin density of the run without spin–orbit coupling. It leaves out each atom's field on itself, taking an atom to be all the points that lie nearest to it.", "In its projected form, r²SCAN sees the spin density only along the direction that is being tested, so a tilt of the spins away from that direction has no exchange field.", "The finest k-mesh has 800 points, with a smearing of 0.05 eV. The directions are compared by their free energies at that smearing. The PAW data and the cutoff, of 528 eV, are the defaults of the DFT code.", "The remaining notes are on the crystal's structure and ground state.", "The crystal lies 80 meV per atom above another structure of this formula, one from the Materials Project in space group Imma.", "Calculated moments can open a gap as narrow as this crystal's in one that is really a metal, as r²SCAN's do in TaSe₂, though a real gap may also be wider."]}, "run_times": {"this_property": ["r²SCAN single point (14 atoms, 100 k-points, spin-polarised): 60 s on 4 vCPUs (Intel Xeon).", "NumPy and SciPy, dipolar sum over the spin density: 12 s on 4 vCPUs (Intel Xeon).", "r²SCAN single point with force-theorem magnetic anisotropy, continued from the converged state, 2 runs (14 atoms, 100 k-points, spin-polarised): 3.2 min and 13 min (800-point k-mesh for the non-self-consistent bands) on 4 vCPUs (Intel Xeon).", "Together these used 70 vCPU-minutes."]}}